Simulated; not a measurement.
{"formula": "TiNi6Cu", "space_group": "P4/mmm", "property": "optical response and colour of a metal", "method": {"name": "r²SCAN", "program": "our DFT code", "known_error": "In our tests on 21 metals, its reflectance near 633 nm missed the measured one by 4 percentage points in the median, but by 19 to 28 in copper, TiN and AuAl₂, and in an earlier test by 38 in VN."}, "notes": ["The spectrum is that of independent particles, without local fields or spin–orbit coupling. The free electrons' damping isn't calculated, but taken as 0.1 eV. The transitions between bands are smeared by 0.1 eV, and their lifetimes, which would smooth peaks and dips, are left out.", "A reflectance is a flat surface's at normal incidence, and the colour is that of its mirror reflection in daylight. They and ε are means over polarisations. The film is free-standing and has that mean ε, and the sunlight is AM1.5G. The sphere is far smaller than the wavelength, and a value for a range is a mean over photon energy.", "These are the figures of the magnetic order that is given, and can change much with that order. The plasma energy and colour can be far off if the moments are false.", "The lowest plasmon is taken as the first energy at which ε₁ rises through zero with an ε₂ under 2, or under 5 if that zero is sharp. The strongest peak of energy loss can lie far higher. Over 8 eV ε₁ often grazes zero, so the plasmon can be many eV wide, and another zero could have counted. Its energy hasn't been tested against measurement."], "caution": "The crystal's structure or ground state is in some doubt; see the notes after the results.", "structure": {"cell": {"a": 5.024, "c": 3.505}, "sites": [["Ti", "1a", 0, 0, 0], ["Ni", "2f", 0, 0.5, 0], ["Ni", "4k", 0.2529, 0.2529, 0.5], ["Cu", "1c", 0.5, 0.5, 0]], "relaxed_in": "r²SCAN", "starting_structure": "a calculated one from the Alexandria database"}, "values": {"unscreened_plasma_energy_of_free_electrons_eV": 3.99, "least_unscreened_plasma_energy_over_polarisations_eV": 3.87, "polarisation_of_plasmon_and_onset": "none, as they are those of the mean ε", "lowest_plasmon_eV": 11.47, "interband_onset_eV": null, "reflectance_percent": {"450 nm": 65, "550 nm": 67, "633 nm": 68, "650 nm": 68}, "permittivity_at_633_nm": {"ε1": -10, "ε2": 38}, "interband_ε2": {"0.5 eV": 63, "0.75 eV": 64, "1 eV": 52, "1.25 eV": 43, "1.5 eV": 42, "2 eV": 36, "3 eV": 16, "5 eV": 7.2}, "plasmonic_quality_−ε1/ε2_at_633_nm": 0.27, "colour_CIELAB": {"L*": 85, "a*": 1, "b*": 1, "C*": 1}, "sunlight_absorbed_by_an_opaque_piece_percent": 34, "daylight_through_a_10_nm_film_percent": 13, "width_of_hyperbolic_range_eV": 0.0, "absorption_of_a_small_sphere_in_water_um2_per_um3": {"400 to 700 nm": 10, "700 to 1350 nm": 3.2}, "mean_interband_ε2_from_800_to_2500_nm": 53}, "ground_state": {"method": "r²SCAN", "program": "our DFT code", "energy_above_hull_meV_per_atom": 42, "magnetic_order": "ferromagnetic"}, "repeats": [{"of": "a metal's optical spectrum", "report": ["Where the record gives no value, any figure that this repeat has for it isn't a value either.", "Optical spectrum by independent particles, in VASP with r²SCAN, on the structure that r²SCAN relaxed in our DFT code, without local fields or spin–orbit coupling. It takes from our DFT code what the highest bands add to ε₁. The free electrons' damping isn't calculated, but taken as 0.1 eV. VASP smears the transitions by 0.25 eV, against 0.1 in our DFT code, so more of the lowest ones' absorption can show at 0.5 eV.", "The free electrons' plasma energy is 3.88 eV (3.8 across c and 4.1 along c). The mean ε₁ first rises through zero at 0.55 eV, but with an ε₂ of 75 that is too damped to count as a plasmon. The lowest zero that is sharp, or has little loss, is the plasmon at 11.42 eV.", "The transitions between bands give a mean ε₂ of 68 at 0.5 eV, 53 at 1 eV, 35 at 2 eV, 16 at 3 eV and 7.1 at 5 eV. It is already over 1 at 0.3 eV, the lowest energy that is looked at, so no onset is given. A clear window, in which it stays under 1 just above the plasmon, is looked for only where the plasmon lies under 5 eV.", "At 633 nm (1.96 eV) the mean ε is −7.8 + 37i, so that −ε₁/ε₂ is 0.21, and a flat surface reflects 67%, as a mean over polarisations.", "It reflects 65% at 450 nm, 66% at 550 nm and 66% at 650 nm. In daylight that is a lightness L* of 85, with a* = 0 (red is positive and green negative) and b* = 1 (yellow is positive and blue negative), for a chroma of 1.", "An opaque piece absorbs 34% of sunlight (AM1.5G), and a free film 10 nm thick, with its ε averaged over directions, would pass 13% of daylight.", "A sphere of it in water, far smaller than the wavelength, has a cross-section for absorption, in μm² for each μm³, of 11 from 400 to 700 nm and 3.2 from 700 to 1350 nm, as means over photon energy. It has no strong, clear peak between 0.5 and 5 eV, but rises to 75 by 5 eV. The sphere's plasmon needs ε₁ near −3.5 and a small ε₂.", "From 800 to 2500 nm the transitions between bands give a mean ε₂ of 53. Within that range their ε₂ is 68 at 0.5 eV, 62 at 0.75 eV, 53 at 1 eV, 45 at 1.25 eV and 42 at 1.5 eV.", "From 0.52 eV to 1.12 eV, ε₁ is negative for one polarisation and positive for another, and that is the widest of several such stretches. But to count as hyperbolic it has to be larger in size than ε₂ in both, and no such range is 0.05 eV wide. Within that stretch it comes nearest at 0.58 eV, where ε is 6.4 + 71i across c and −7.2 + 79i along c.", "These values are from the mean of the spectra on several k-meshes, whose plasma energies are 3.9, 3.9 and 3.9 eV."]}], "notes_on_the_results": {"notes": ["The free electrons' plasma energy is 3.99 eV (3.9 across c and 4.2 along c). The mean ε₁ first rises through zero at 0.50 eV, but with an ε₂ of 75 that is too damped to count as a plasmon. The lowest zero that is sharp, or has little loss, is the plasmon at 11.47 eV.", "The mean ε₂ of the transitions between bands is already over 1 at 0.3 eV, the lowest energy that is looked at, so no onset is given. A clear window, in which it stays under 1 just above the plasmon, is looked for only where the plasmon lies under 5 eV.", "At 633 nm, depending on the polarisation, it reflects 67% across c and 71% along c, a contrast of 4 points.", "The absorption of a small sphere of it in water has no strong, clear peak between 0.5 and 5 eV, but rises to 73 μm² per μm³ by 5 eV. The sphere's plasmon needs ε₁ near −3.5 and a small ε₂.", "From 0.48 eV to 1.15 eV, ε₁ is negative for one polarisation and positive for another, and that is the widest of several such stretches. But to count as hyperbolic it has to be larger in size than ε₂ in both, and no such range is 0.05 eV wide. Within that stretch it comes nearest at 0.91 eV, where ε is 9.9 + 53i across c and −9.6 + 49i along c.", "The remaining notes are on the crystal's structure and ground state.", "DFT often gives a metal weak moments that the real one lacks, so this one's may not be real."]}, "run_times": {"this_property": ["Our DFT code, r²SCAN single point with independent-particle optics (8 atoms, 980 k-points, 490-point k-mesh for the optics, 138 bands, k·p interpolation between the k-points, spin-polarised): 2.9 min on 4 vCPUs (AMD EPYC)."]}}